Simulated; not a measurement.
{"formula": "CsCe2CuSeS3", "space_group": "Cmcm", "property": "relaxed structure and formation energy", "method": {"name": "r²SCAN+rVV10", "program": "dft"}, "notes": ["A learned potential took the relaxation's first steps, and DFT finished it. No distortion of lower symmetry was looked for, except any that an order of spins or orbitals brings, so the crystal may be unstable against one.", "The hull is built from a list of measured and predicted phases of these elements, in the same method. Most of those were relaxed by a learned potential and then loosely by DFT, which in a few left the potential's cell as it was.", "In our tests the cohesive energies of 22 transition metals missed by 0.4 eV per atom on average, and a compound carries its elements' errors in proportion.", "A label such as S1 counts that element's sites, in the structure's order.", "Our list of phases has no other structure of this formula, so none was compared.", "r²SCAN leaves the 4f electron of trivalent Ce at the Fermi level, which can make an insulator a metal. A partly filled 4f shell has several states in r²SCAN, and a calculation can end in one that is up to 0.1 eV per atom above the lowest.", "Beside the open 4f shell of trivalent Ce, Eu or Yb, the gap in r²SCAN+rVV10 usually opens at the 4f levels, and was 4 to 8 times too narrow in our tests on five oxides.", "r²SCAN+rVV10 can choose the wrong magnetic order, or give one to a crystal that really has none.", "The moment on Ce is the spin alone, without the orbital moment, which opposes the spin and is usually larger."], "caution": "Some of these results are doubtful; see the notes after them.", "values": {"formation_energy_eV_per_atom": -1.884, "energy_above_hull_meV_per_atom": 0, "cohesive_energy_eV_per_atom": 5.08, "band_gap_eV": 0.43, "gap_is_direct": false, "least_direct_gap_eV": 0.5, "density_g_per_cm3": 5.01, "volume_Å3_per_atom": 27.01, "magnetic_order": "antiferromagnetic", "kind_of_order_is_decided_in_this_method": false, "net_moment_μB_per_formula_unit": 0.0, "dimensions_of_bonding": 3, "is_polar": false, "nearest_neighbours_Å": {"Cu–S": 2.33, "Ce–S": 2.77, "Ce–Se": 3.04, "Cs–S": 3.46}, "neighbours": {"Cs": "6 S (2 at 3.46 and 4 at 3.53 Å) and 2 Se at 3.82 Å", "Ce": "4 S (1 at 2.77, 2 at 2.82 and 1 at 2.87 Å), 2 Se at 3.04 Å and 2 Cu at 3.42 Å [CeS₄Se₂ octahedron, angles 84 to 96°]", "Cu": "4 S (2 at 2.33 and 2 at 2.41 Å) and 4 Ce at 3.42 Å [CuS₄ tetrahedron, angles 106 to 120°]", "Se": "4 Ce at 3.04 Å and 2 Cs at 3.82 Å", "S1": "2 Cu at 2.41 Å (120° apart), 2 Ce at 2.77 Å and 2 Cs at 3.46 Å", "S2": "1 Cu at 2.33 Å, 3 Ce (2 at 2.82 and 1 at 2.87 Å) and 2 Cs at 3.53 Å"}, "shortest_distances_of_other_pairs_Å": {"Cs–Cu": 3.95}, "lowest_mixture_of_other_formulas": [{"formula": "CsCeCuS3", "space_group": "Cmcm", "share_of_atoms": 0.375, "formation_energy_eV_per_atom": -1.629, "structure_is_from": "the Materials Project"}, {"formula": "Ce2S3", "space_group": "Pnma", "share_of_atoms": 0.312, "formation_energy_eV_per_atom": -2.417, "structure_is_from": "the Materials Project"}, {"formula": "CsCeSe2", "space_group": "R-3m", "share_of_atoms": 0.25, "formation_energy_eV_per_atom": -2.023, "structure_is_by_analogy": true}, {"formula": "Cu", "share_of_atoms": 0.062}], "energy_above_that_mixture_meV_per_atom": -13}, "structure": {"cell": {"a": 4.181, "b": 14.632, "c": 14.129}, "sites": [["Cs", "4c", 0, 0.0999, 0.25], ["Ce", "8f", 0, 0.3609, 0.0611], ["Cu", "4c", 0, 0.8287, 0.25], ["Se", "4a", 0, 0, 0], ["S", "4c", 0, 0.4114, 0.25], ["S", "8f", 0, 0.2586, 0.6119]], "relaxed_in": "r²SCAN+rVV10", "before_relaxation": {"source": "a calculated one from the Open Quantum Materials Database", "space_group": "Cmcm", "cell": {"a": 4.234, "b": 14.819, "c": 14.319}, "sites": [["Cs", "4c", 0, 0.1017, 0.25], ["Ce", "8f", 0, 0.361, 0.062], ["Cu", "4c", 0, 0.8323, 0.25], ["Se", "4a", 0, 0, 0], ["S", "4c", 0, 0.4151, 0.25], ["S", "8f", 0, 0.2575, 0.6125]]}}, "notes_on_the_results": {"notes": ["The lowest orders that were compared lie within 1 meV per magnetic atom of each other, so in this method the crystal would order only below about 10 K, if at all, unless other pairs of spins couple more strongly.", "Through its 2 Se and 4 S, Ce shares edges with 5 Ce and 2 Cu, and corners with 3 Ce (Ce–S/Se–Ce 149 to 180°) and 1 Cu. Through its 4 S, Cu shares edges with 4 Ce, and corners with 2 Ce and 2 Cu (Cu–S–Cu 120°). That count leaves out Cs.", "The formation energy is relative to bcc Cs, fcc Ce, fcc Cu, trigonal Se and orthorhombic S₈.", "The magnetic order is undecided, since the lowest states are too close to rank with confidence.", "The gap depends on the order: in r²SCAN+rVV10 and on the same k-points, another state, with a net moment of 2.0 μB per formula unit, has a gap that is 0.13 eV narrower.", "The band gap is indirect, from the zone-boundary point k = (0.5, 0.5, 0) to the zone-boundary point k = (0, 1, 0). The least direct gap lies at the zone-boundary point k = (0, 1, 0). Here k is in the reciprocal axes of the conventional cell."], "on_the_method": {"known_error": "On compounds with a large volume per atom in our tests, it missed measured formation enthalpies by 0.06 eV per atom and volumes by 1.7% on average. Its competing phases and elements may have used any of our builds. Put on one zero, their energies agreed within 0.13 meV per atom in nine of ten, but about one magnetic run in fifty ended in another state."}}, "run_times": {"relaxation_and_ground_state": ["The learned potential PET-MAD, first guess at the structure, which DFT may not use (16 atoms): 11 s on 4 vCPUs (AMD EPYC).", "r²SCAN+rVV10 single point (16 atoms, 24 k-points, spin-polarised): 3.7 min on 4 vCPUs (Intel Xeon).", "r²SCAN+rVV10 single point, 17 runs (spin-polarised): from 36 s (16 atoms, 40 k-points, light settings) to 4.7 min (16 atoms, 96 k-points) on 16 vCPUs (Intel Xeon), summing to 27 min.", "r²SCAN+rVV10 relaxation (16 atoms, 96 k-points, spin-polarised, 7 steps): 5.9 min on 16 vCPUs (Intel Xeon).", "r²SCAN+rVV10 single point (16 atoms, 40 k-points, light settings): 19 s on 4 vCPUs (Intel Xeon).", "r²SCAN+rVV10 single point with band energies, 2 runs (16 atoms, 96 k-points, spin-polarised): 3.9 min (bands at 18 k-points) and 6.1 min (bands at 84 k-points) on 16 vCPUs (Intel Xeon).", "Together these used 12 vCPU-hours."]}}